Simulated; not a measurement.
{"formula": "NaGa(SO4)2", "space_group": "C2/m", "property": "orbital make-up of the electronic states", "method": {"name": "r²SCAN, with Löwdin's projections of the states", "program": "our DFT code", "known_error": "In our tests on 61 crystals, our DFT code and VASP agreed within 0.05 eV on a centre and 1 point on a share nine times in ten, but another choice of orbitals often changes a share by 10 to 60% of itself, and typically moves a centre by 0.1 eV, or by 0.3 for an early metal's d and 0.7 for a metal's p."}, "notes": ["Our DFT code projects the states on free atoms' orbitals, made orthogonal by Löwdin's method, and our own script averages over energy, so counts and shares are approximate.", "A shell's centre is the mean energy of the middle 80% of its filled states, over all its element's atoms, and its marks are the means around their 10% and 90% points. Its count includes its share of the bonds, so a formally empty shell has one too.", "What a shell has below the lowest energy that is counted, as in the 2s bands of N, O and F, is left out, so its count can be short.", "Energies are from the valence-band top, and states are counted down to −12 eV, or −17 for Ga 4s. A shell may have gaps between its marks, so its centre is a mean and needn't be a level. Weight in a distant band can pull a mark far out, and the centre too.", "The shares of the highest filled and the lowest empty state are means over any states that are degenerate with them. Those within 0.3 eV can differ, since a flatter band nearby can outweigh that state.", "The remaining notes are on the crystal's structure and ground state.", "The gap in r²SCAN is typically 20 to 30% too narrow, by our tests."], "caution": "Some of these results are doubtful; see the notes after them.", "values": {"filled_shells": {"Ga 4s": {"electrons_per_atom": 0.5, "centre_eV": -8.61, "lower_mark_eV": -10.9, "upper_mark_eV": -3.3}, "Ga 4p": {"electrons_per_atom": 0.9, "centre_eV": -6.77, "lower_mark_eV": -9.7, "upper_mark_eV": -2.9}, "S 3p": {"electrons_per_atom": 1.2, "centre_eV": -6.32, "lower_mark_eV": -8.1, "upper_mark_eV": -3.5}, "O 2p": {"electrons_per_atom": 4.9, "centre_eV": -3.05, "lower_mark_eV": -7.4, "upper_mark_eV": -0.6}}, "shares_within_0.3_eV_of_the_valence_band_top_percent": {"O 2p": 99, "the rest": 1}, "shares_within_0.3_eV_of_the_conduction_band_bottom_percent": {"Ga 4s": 37, "O 2p": 13, "S 3p": 4, "the rest": 45}, "shares_of_the_highest_filled_state_percent": {"O 2p": 99, "the rest": 1}, "shares_of_the_lowest_empty_state_percent": {"Ga 4s": 34, "O 2p": 11, "S 3p": 3, "the rest": 52}}, "structure": {"cell": {"a": 7.898, "b": 5.123, "c": 7.075, "beta": 92.18}, "sites": [["Na", "2a", 0, 0, 0], ["Ga", "2c", 0, 0, 0.5], ["S", "4i", 0.362, 0, 0.7181], ["O", "4i", 0.2407, 0, 0.5536], ["O", "4i", 0.286, 0, 0.8995], ["O", "8j", 0.0273, 0.2636, 0.2985]], "relaxed_in": "r²SCAN", "starting_structure": "a calculated one from the Materials Project"}, "ground_state": {"method": "r²SCAN", "program": "our DFT code", "energy_above_hull_meV_per_atom": 0, "magnetic_order": "none"}, "notes_on_the_results": {"notes": ["The rest of the states lies in shells that aren't named, such as most elements' outer s, or in no orbital, as between the atoms. At the conduction-band bottom it is so large that the named shells are a poor description. Most metals' empty p shells aren't projected on, so their neighbours' counts and shares take in part of that weight."]}, "run_times": {"this_property": ["Our DFT code, r²SCAN single point with density of states (12 atoms, 144 k-points, 1,352-point k-mesh for the density of states): 22 s on 16 vCPUs (Intel Xeon)."]}}